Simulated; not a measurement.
{"formula": "BaMnO3", "space_group": "P6_3/mmc", "property": "effective masses", "method": {"name": "r²SCAN+U without spin–orbit coupling or phonons, as the bare bands' conductivity masses, averaged over each edge's carriers at 300 K", "program": "The DFT code and BoltzTraP2 26.3.1"}, "notes": ["A carrier's mass is the harmonic mean over directions.", "The distance to the next band is the least at one k-point, among the states within 0.1 eV of the edge.", "The moments are held in their order, which a real crystal may have lost at 300 K. Another order, even of nearly the same energy, can halve or double a heavy mass.", "These masses can depend strongly on the U, and with the same U two codes differed by a quarter in one of our tests. Real carriers in such a crystal may hop as small polarons, which are left out.", "The remaining notes are on the crystal's structure and ground state.", "In our tests on oxides, the gap in r²SCAN with a U missed measured ones by 0.5 eV on average, and was about as often too wide as too narrow.", "r²SCAN+U can choose the wrong magnetic order, or give one to a crystal that really has none."], "caution": "Some of these results are doubtful; see the notes after them.", "values": {"electron_mass_mₑ": 2.9, "electron_masses_by_direction_mₑ": {"in the ab plane": 2.7, "along c": 3.5}, "electron_density_of_states_mass_mₑ": 3.5, "effective_density_of_conduction_states_at_300_K_per_cm3": 1.7e+20, "conduction_bottom_at": "K", "distance_to_the_next_conduction_band_of_its_spin_eV": 0.0, "hole_mass_mₑ": 3.4, "hole_masses_by_direction_mₑ": {"in the ab plane": 3.5, "along c": 3.1}, "hole_density_of_states_mass_mₑ": 3.1, "effective_density_of_valence_states_at_300_K_per_cm3": 1.4e+20, "valence_top_at": "Γ", "distance_to_the_next_valence_band_of_its_spin_eV": 0.0}, "structure": {"cell": {"a": 5.682, "c": 18.809}, "sites": [["Ba", "2a", 0, 0, 0], ["Ba", "2b", 0, 0, 0.25], ["Ba", "4f", "1/3", "2/3", 0.1278], ["Mn", "4f", "1/3", "2/3", 0.5531], ["Mn", "4f", "1/3", "2/3", 0.6849], ["O", "6g", 0.5, 0, 0], ["O", "6h", 0.5178, 0.0356, 0.25], ["O", "12k", 0.1866, 0.3732, 0.6205]], "relaxed_in": "r²SCAN+U (U = 1.7 eV on Mn)", "starting_structure": "a measured one from the Crystallography Open Database"}, "ground_state": {"method": "r²SCAN+U", "program": "dft", "energy_above_hull_meV_per_atom": 0, "magnetic_order": "antiferromagnetic"}, "notes_on_the_results": {"notes": ["The interpolation failed our checks on a uniform k-mesh of 192 points, so these masses are from one of 400, with any finer points near the band edges."], "on_the_method": {"known_error": "We have no test on magnets or on bands as narrow as its holes', whose masses depend strongly on the functional and the U, and whose real carriers often hop as small polarons."}}, "run_times": {"this_property": ["r²SCAN+U single point with band energies, 14 runs (40 atoms, 98 k-points, spin-polarised): from 51 s (bands at 17 k-points) to 3.7 min (bands at 160 k-points) on 16 vCPUs (AMD EPYC), summing to 37 min.", "BoltzTraP2, band interpolation and Boltzmann transport, 2 runs (40 atoms, 44 bands): 14 s (81 irreducible k-points) and 25 s (274 irreducible k-points) on 4 vCPUs (AMD EPYC).", "Together these used 10 vCPU-hours."]}}